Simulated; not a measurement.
{"formula": "FeSi", "space_group": "P2_13", "property": "relaxed structure and ground state", "method": {"name": "vdW-DF3-opt2", "program": "VASP 6.6.1", "in_general": "The crystal is relaxed with density functional theory in VASP, a plane-wave PAW code, using vdW-DF3-opt2, a nonlocal van der Waals functional, with spin. DFT starts from a learned potential's guess (PET-MAD or PET-OMat) where that lies near the starting structure, and from the starting structure too where the guess goes far. A few collinear magnetic orders are tried wherever a moment survives, and the relaxation keeps the starting symmetry unless such an order lowers it. All this is at 0 K, for perfectly ordered crystals, without zero-point energy, spin–orbit coupling or a Hubbard U. VASP gives the energies, forces and stresses, and our own optimiser moves the atoms and the cell, with the stress corrected for the finite cutoff."}, "structure": {"cell": {"a": 4.431}, "sites": [["Fe", "4a", 0.1142, 0.1142, 0.1142], ["Si", "4a", 0.4095, 0.4095, 0.4095]], "relaxed_in": "vdW-DF3-opt2", "starting_structure": "a calculated one from the Materials Project", "before_relaxation": {"space_group": "P2_13", "cell": {"a": 4.402}, "sites": [["Fe", "4a", 0.1131, 0.1131, 0.1131], ["Si", "4a", 0.4087, 0.4087, 0.4087]]}}, "values": {"volume_Å3_per_atom": 10.87, "density_g_per_cm3": 6.41, "formation_energy_eV_per_atom": -0.526, "band_gap_eV": 0.16, "least_direct_gap_eV": 0.18, "magnetic_order": "none"}, "notes_on_the_results": {"notes": ["Relaxed FeSi: space group P2_13, 8 atoms in the primitive cell, 10.87 Å³ per atom, 6.41 g/cm³", "Neighbours: Fe has 7 Si (1 at 2.27, 3 at 2.30 and 3 at 2.49 Å) and 6 Fe at 2.72 Å. Si has 7 Fe (1 at 2.27, 3 at 2.30 and 3 at 2.49 Å). The shortest Si–Si distance is 2.75 Å.", "Formation energy: −0.526 eV per atom, from ferromagnetic bcc Fe (space group Im-3m) and Si (space group Fd-3m).", "Magnetism: no moments. No lower state came from starting with parallel or opposed spins.", "Band gap (vdW-DF3-opt2): 0.16 eV, indirect, from a point near k = (0.31, 0.1, 0.07) to a point near k = (0.35, 0, 0.19). At their nearest, the two edges' k-points lie 0.22 Å⁻¹ apart. The least direct gap is 0.18 eV, at a point near k = (0.36, 0.14, 0.02). Here k is in the reciprocal axes of the conventional cell."]}, "run_times": {"this_calculation": ["VASP, vdW-DF3-opt2 single point, 12 runs (8 atoms): from 11 s (5×5×5 k-mesh, light settings) to 2.3 min (250 k-points, spin-polarised, light settings) on 16 vCPUs, summing to 8.5 min.", "VASP, vdW-DF3-opt2 single point, 9 runs (16 atoms, spin-polarised, light settings): from 68 s (4×4×4 k-mesh) to 7.8 min (128 k-points) on 32 vCPUs, summing to 28 min.", "The learned potential PET-OMat, finite-difference Hessian to precondition DFT's relaxation, 3 runs (8 atoms): 9 to 13 s each on 4 vCPUs (AMD EPYC), summing to 33 s.", "VASP, vdW-DF3-opt2 relaxation, 3 runs (8 atoms): from 46 s (108 k-points, 3 steps) to 5.5 min (250 k-points, spin-polarised, 6 steps) on 16 vCPUs (AMD EPYC), summing to 10 min.", "VASP, vdW-DF3-opt2 single point with band energies (8 atoms, 250 k-points, bands at 172 k-points): 1.8 min on 16 vCPUs (Intel Xeon).", "Together these used 20 vCPU-hours."]}}